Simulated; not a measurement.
{"formula": "CsKCrO4", "space_group": "P2_1/m", "property": "band gap", "method": {"name": "HSE06, without phonons or spin–orbit coupling, but for the values that name the coupling", "program": "dft", "known_error": "We have no test on chromates, and in our tests on 35 oxides of other early transition metals with wide gaps, HSE06 lay 1.0 eV above the measured edge of absorption on average."}, "notes": ["The chromate ion also absorbs light below this gap, by an excitation within the ion, so the gap is no edge of absorption.", "Coordinates of k are in the reciprocal axes of the conventional cell."], "values": {"band_gap_eV": 4.66, "gap_type": "direct", "valence_top_at": "zone-boundary point k = (0.5, 0, 0)", "conduction_bottom_at": "zone-boundary point k = (0.5, 0, 0)", "least_direct_gap_eV": 4.66, "band_gap_with_spin_orbit_eV": 4.66}, "structure": {"cell": {"a": 5.504, "b": 6.027, "c": 8.331, "beta": 104.62}, "sites": [["Cs", "2e", 0.189, 0.25, 0.1153], ["K", "2e", 0.7927, 0.25, 0.4822], ["Cr", "2e", 0.3903, 0.25, 0.72], ["O", "2e", 0.3072, 0.25, 0.5141], ["O", "2e", 0.6975, 0.25, 0.7829], ["O", "4f", 0.2773, 0.0268, 0.7868]], "relaxed_in": "r²SCAN", "starting_structure": "a calculated one from the Alexandria database"}, "ground_state": {"method": "r²SCAN", "program": "dft", "energy_above_hull_meV_per_atom": 15, "band_gap_eV": 3.48, "magnetic_order": "none"}, "notes_on_the_results": {"notes": ["The valence bands are as high at the zone-boundary point k = (0.5, 0, −0.5), to within 0.01 eV.", "Spin–orbit coupling doesn't change the gap in r²SCAN on this structure, and so is taken not to change HSE06's."]}, "run_times": {"this_property": ["HSE06 single point with band energies (14 atoms, 24 k-points, bands at 6 k-points): 7 s on 16 vCPUs (AMD EPYC).", "r²SCAN+SOC single point with band energies (14 atoms, 36 k-points, with a search for the band edges over many further k-points): 7 s on 16 vCPUs (AMD EPYC).", "Together these used 3.7 vCPU-minutes.", "Of these, the runs added for a study of the band edges with spin–orbit coupling (methods run: r²SCAN+SOC) used 1.9 vCPU-minutes.", "A calculation may also rest on runs that weren't added for it."]}}